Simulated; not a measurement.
{"formula": "K4BeP2", "space_group": "R-3m", "property": "point defect", "of": {"defect": "Ba on K's site", "site": ["K", "6c", 0, 0, 0.2085]}, "method": {"name": "r²SCAN+rVV10 supercell at one k-point, searched from several starting structures in PBEsol, corrected for its size, and set against HSE06's band edges", "program": "VASP 6.6.1, with our DFT code for the band edges and the permittivity, and pydefect 0.10.1 for the correction"}, "notes": ["Charges from +1 to −1 were calculated, in a supercell of 56 atoms whose images lie 11.1 Å apart. There, at one mean-value k-point, away from Γ, VASP relaxed twelve defect structures with PBEsol, and then, with r²SCAN+rVV10, the best at each charge that the defect held. A relaxation stops, often at its first step in the second functional, once it is predicted to gain under 4 meV more in the first or 8 meV in the second, and that gain is counted. One that runs out of steps may have up to 50 meV left. The size correction (after Kumagai and Oba) uses a static permittivity of 6.4 to 10.0 by axis. Of two sites it is on the one that is lowest at a charge of +1, by 0.18 eV in PBEsol. Its other charges were started only there, and on another site its levels may differ.", "Only the nearest neighbours are listed, so longer bonds may be left out.", "The remaining notes are on the crystal's structure and ground state.", "The gap in r²SCAN+rVV10 is typically 20 to 30% too narrow, by our tests."], "caution": "Some of these results are doubtful; see the notes after them.", "structure": {"cell": {"a": 5.529, "c": 25.056}, "sites": [["K", "6c", 0, 0, 0.2085], ["K", "6c", 0, 0, 0.3761], ["Be", "3a", 0, 0, 0], ["P", "6c", 0, 0, 0.0791]], "relaxed_in": "r²SCAN+rVV10", "starting_structure": "a measured one from the Crystallography Open Database"}, "values": {"host_band_gap_eV": 1.89, "stable_charges": [1, 0], "further_charges_may_be_stable": true, "transition_levels": [{"charges": "+1/0", "above_valence_band_eV": 1.81, "below_conduction_band_eV": 0.08, "kind": "shallow donor"}], "formation_energy_with_fermi_level_at_valence_band_top_eV": {"+1": -1.06, "0": 0.75}, "formation_energy_with_fermi_level_in_mid_gap_eV": -0.11, "growth_for_these_energies": {"favours_the_defect": "most", "chemical_potentials_from_elements_at_0_K_eV": {"Ba": -0.97, "K": -0.03}, "in_equilibrium_with": ["elemental Be", "solid KBaP from our own calculations"]}}, "ground_state": {"method": "r²SCAN+rVV10", "program": "our DFT code", "energy_above_hull_meV_per_atom": 0, "magnetic_order": "none"}, "notes_on_the_results": {"notes": ["Aligned by the mean electrostatic potential, HSE06's valence-band top lies 0.25 eV below r²SCAN+rVV10's, and its conduction-band bottom 0.12 eV above r²SCAN+rVV10's, whose gap is 1.51 eV with the supercell's settings. Unless it is said below, a deep level stays put while those edges move, so its depth changes by that edge's shift.", "The level (+1/0) is shallow: no deeper state of its electron was found by a search that began in PBEsol, and a hydrogen-like model with a calculated band mass of 0.33 free-electron masses binds it by roughly 0.081 eV.", "At a charge of +1, it has 4 P at 3.15 to 3.30 Å and 6 K at 3.93 to 3.98 Å, where K had 4 P at 3.24 to 3.39 Å and 6 K at 3.81 Å.", "At a charge of −1 the extra electrons spread widely from each of the search's usual starting structures that settled in PBEsol, whose conduction band lies too low. So four distorted starting structures were relaxed again at a k-point where that band lies 0.26 eV higher. None gave a settled structure with those electrons localised in the gap. A DX centre isn't ruled out.", "With the Fermi level at the valence-band top, the formation energy is 3.86 eV at a charge of −1. By these runs that charge is never stable, and in a larger cell the defect may not keep it.", "With the Fermi level less than 1.06 eV above the valence-band top its energy is below zero, so it would form until it had pushed the Fermi level back."], "on_the_method": {"known_error": "Twenty donors' levels were 0.15 eV from measured ones on average, but the seven deeper than 0.1 eV were 0.4 off and the worst 1.4; formation energies were 0.5 eV off for Schottky and Frenkel pairs, nearly all in halides, and a like calculation of neutral oxygen vacancies was 0.8 eV off."}}, "run_times": {"this_property": ["Our DFT code, r²SCAN single point, 2 runs (7 atoms): 3 s (49 k-points) and 6 s (196 k-points) on 4 vCPUs (AMD EPYC).", "Our DFT code, r²SCAN single point with band energies, 2 runs (7 atoms, 49 k-points): 3 s (bands at 9 k-points) and 7 s (bands at 36 k-points) on 4 vCPUs (AMD EPYC).", "Our DFT code, HSE06 single point with band energies (7 atoms, 49 k-points, bands at 1 k-point): 20 s on 16 vCPUs (Intel Xeon).", "Our DFT code, r²SCAN single point with band energies (7 atoms, 108 k-points, bands at 4 k-points): 5 s on 4 vCPUs (Intel Xeon).", "Our DFT code, r²SCAN DFPT Γ-point phonons, permittivity and Born charges with their ground state (7 atoms, 108 k-points, further k-points of its own for the field's response): 24 s on 16 vCPUs (Intel Xeon).", "pydefect, finite-size charge corrections, 11 runs: 2 s each on 4 vCPUs (AMD EPYC), summing to 22 s.", "Its runs, timed or not, include those on the perfect crystal, and any on an element, but not those behind its hull of competing phases."]}}